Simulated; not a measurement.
{"formula": "BaCuHgF6", "space_group": "C2", "property": "magnetic ground state among collinear orders", "method": {"name": "r²SCAN", "program": "dft", "known_error": "On insulators without a U in our tests, it told rightly whether a magnet has a net moment or is an antiferromagnet in 124 of 135, missed measured ordered moments by 0.4 μB on average, and gave an order to 9 of 22 that really have none. Its competing phases and elements may have used any of our builds. Put on one zero, their energies agreed within 0.13 meV per atom in nine of ten, but about one magnetic run in fifty ended in another state."}, "notes": ["The moments are spins alone, and a site's is that within a sphere whose radius is about 0.4 of its atom's shortest bond.", "A label such as F1 counts that element's sites, in the structure's order.", "The values with spin–orbit coupling rest on a further run, with no atom moved and the spins started along c. All the others leave it out."], "caution": "Some of these results are doubtful; see the notes after them.", "values": {"magnetic_order": "ferromagnetic", "kind_of_order_is_decided_in_this_method": false, "net_moment_μB_per_formula_unit": 1.0, "magnetisation_T": 0.077, "site_moments_μB": {"Cu": 0.76, "F1": 0.06, "F2": 0.06}, "with_spin_orbit": {"sizes_of_spin_moments_μB": {"Cu": 0.76}, "net_spin_moment_μB_per_formula_unit": 1.0}, "without_it_on_the_same_k_points": {"sizes_of_spin_moments_μB": {"Cu": 0.76}, "net_spin_moment_μB_per_formula_unit": 1.0}, "list_of_orders": [{"order": "spins opposed in none of the Cu–Cu pairs at 5.24 Å and all at 5.95 Å", "energy_meV_per_magnetic_atom": -0.2}, {"order": "spins opposed in all of the Cu–Cu pairs at 5.24 Å and all at 5.95 Å", "energy_meV_per_magnetic_atom": -0.2}, {"order": "spins opposed in half of the Cu–Cu pairs at 5.24 Å and none at 5.95 Å", "energy_meV_per_magnetic_atom": -0.2}, {"order": "parallel spins", "energy_meV_per_magnetic_atom": 0}]}, "structure": {"cell": {"a": 5.995, "b": 8.593, "c": 5.947, "beta": 98.36}, "sites": [["Ba", "2a", 0, 0, 0], ["Cu", "2b", 0, 0.2891, 0.5], ["Hg", "2b", 0, 0.6771, 0.5], ["F", "4c", 0.17, 0.4429, 0.6707], ["F", "4c", 0.1704, 0.1365, 0.6768], ["F", "4c", 0.2174, 0.7617, 0.7982]], "relaxed_in": "r²SCAN", "starting_structure": "a calculated one from the Alexandria database"}, "ground_state": {"method": "r²SCAN", "program": "dft", "energy_above_hull_meV_per_atom": 59}, "notes_on_the_results": {"notes": ["By their coarse meshes of k-points, the list's energies can be several meV off.", "The lowest orders that were compared lie within 1 meV per magnetic atom of each other, so in this method the crystal would order only below about 10 K, if at all, unless other pairs of spins couple more strongly.", "The magnetic order is undecided, since the lowest states are too close to rank with confidence. One of them has opposed spins and no net moment, and the values are for another.", "No state is clearly lower than this one, of those found from 11 collinear starts. The list's distances and energies, per Cu, are from rougher runs with fewer k-points, on the structure relaxed from parallel spins. With the full k-points, and relaxed only where that promised a gain, the best other state lies 0.2 meV per Cu lower. That is so slight that parallel spins are shown by convention. The gap depends on the order: in r²SCAN and on the same k-points, another state, with opposed spins and no net moment, has a gap that is 0.05 eV wider. The list leaves out further states, from 0.0 up.", "Without a U, the gap in r²SCAN of a compound with moments on an open d shell can be several times too narrow."]}}